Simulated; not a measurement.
{"formula": "Ni2Sb3", "space_group": "R-3c", "property": "relaxed structure and formation energy", "method": {"name": "r²SCAN", "program": "dft", "known_error": "On compounds other than oxides and halides in our tests, it missed measured formation enthalpies by 0.06 eV per atom and volumes by 1.6% on average. Its competing phases and elements may have used any of our builds. Put on one zero, their energies agreed within 0.13 meV per atom in nine of ten, but about one magnetic run in fifty ended in another state."}, "notes": ["A learned potential took the relaxation's first steps, and DFT finished it. No distortion of lower symmetry was looked for, except any that an order of spins or orbitals brings, so the crystal may be unstable against one.", "The values with spin–orbit coupling rest on a further run, with no atom moved. All the others leave it out.", "The hull is built from a list of measured and predicted phases of these elements, in the same method. Most of those were relaxed by a learned potential and then loosely by DFT, which in a few left the potential's cell as it was.", "In our tests the cohesive energies of 22 transition metals missed by 0.4 eV per atom on average, and a compound carries its elements' errors in proportion.", "The states at the Fermi level are averaged over about 0.1 eV.", "The formation energy is relative to ferromagnetic fcc Ni and rhombohedral Sb.", "Our list of phases has no other structure of this formula, so none was compared."], "values": {"formation_energy_eV_per_atom": -0.178, "energy_above_hull_meV_per_atom": 39, "cohesive_energy_eV_per_atom": 3.57, "band_gap_eV": 0.0, "states_at_fermi_level_per_eV_per_atom": 0.48, "unenhanced_sommerfeld_coefficient_mJ_per_K2_per_mol_of_atoms": 1.12, "density_g_per_cm3": 8.13, "volume_Å3_per_atom": 19.7, "magnetic_order": "none", "formation_energy_with_spin_orbit_eV_per_atom": -0.175, "band_gap_with_spin_orbit_eV": 0.0, "states_at_fermi_level_with_spin_orbit_per_eV_per_atom": 0.48, "dimensions_of_bonding": 3, "is_polar": false, "nearest_neighbours_Å": {"Ni–Sb": 2.53}, "neighbours": {"Ni": "6 Sb (3 at 2.53 and 3 at 2.60 Å) and 1 Ni at 2.68 Å", "Sb": "4 Ni (2 at 2.53 and 2 at 2.60 Å)"}, "shortest_distances_of_other_pairs_Å": {"Sb–Sb": 3.38}, "lowest_mixture_of_other_formulas": [{"formula": "NiSb2", "space_group": "Pnnm", "share_of_atoms": 0.6, "formation_energy_eV_per_atom": -0.193, "structure_is_from": "the Materials Project"}, {"formula": "NiSb", "space_group": "P6_3/mmc", "share_of_atoms": 0.4, "formation_energy_eV_per_atom": -0.255, "structure_is_from": "the Materials Project"}], "energy_above_that_mixture_meV_per_atom": 39}, "structure": {"cell": {"a": 6.672, "c": 15.333}, "sites": [["Ni", "12c", 0, 0, 0.1625], ["Sb", "18e", 0.3347, 0, 0.25]], "relaxed_in": "r²SCAN", "before_relaxation": {"source": "a calculated one from the Open Quantum Materials Database", "space_group": "R-3c", "cell": {"a": 6.693, "c": 15.53}, "sites": [["Ni", "12c", 0, 0, 0.1638], ["Sb", "18e", 0.3376, 0, 0.25]]}}, "notes_on_the_results": {"notes": ["The relaxed crystal is itself among the listed phases, one from OQMD.", "No lower state came from starting with parallel or opposed spins."]}, "run_times": {"relaxation_and_ground_state": ["The learned potential PET-OMat, first guess at the structure, which DFT may not use (10 atoms): 11 s on 4 vCPUs (AMD EPYC).", "r²SCAN single point, 9 runs (10 atoms): from 12 s (243 k-points, light settings) to 28 s (243 k-points, spin-polarised, light settings) on 4 vCPUs (AMD EPYC), summing to 3.0 min.", "r²SCAN single point, 3 runs (spin-polarised, light settings): from 9 s (10 atoms, 243 k-points) to 20 s (20 atoms, 108 k-points) on 16 vCPUs (AMD EPYC), summing to 42 s.", "r²SCAN relaxation (10 atoms, 6×6×6 k-mesh, 5 steps): 10 s on 16 vCPUs (AMD EPYC).", "r²SCAN single point with band energies (10 atoms, 6×6×6 k-mesh, bands at 116 k-points): 12 s on 16 vCPUs (AMD EPYC).", "r²SCAN single point with density of states (10 atoms, 98 k-points, 784-point k-mesh for the density of states): 17 s on 4 vCPUs (AMD EPYC).", "r²SCAN+SOC single point with density of states (10 atoms, 98 k-points, 784-point k-mesh for the density of states): 21 s on 16 vCPUs (AMD EPYC).", "Together these used 36 vCPU-minutes."]}}